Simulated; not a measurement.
{"formula": "LaCu3Ga2", "space_group": "Cmmm", "property": "relaxed structure and formation energy", "method": {"name": "r²SCAN", "program": "dft", "known_error": "On alloys and other crystals with few anions or none in our tests, it missed measured formation enthalpies by 0.05 eV per atom and volumes by 1.5% on average. Its competing phases and elements may have used any of our builds. Put on one zero, their energies agreed within 0.13 meV per atom in nine of ten, but about one magnetic run in fifty ended in another state."}, "notes": ["A learned potential took the relaxation's first steps, and DFT finished it. No distortion of lower symmetry was looked for, except any that an order of spins or orbitals brings, so the crystal may be unstable against one.", "The hull is built from a list of measured and predicted phases of these elements, in the same method. Most of those were relaxed by a learned potential and then loosely by DFT, which in a few left the potential's cell as it was.", "In our tests the cohesive energies of 22 transition metals missed by 0.4 eV per atom on average, and a compound carries its elements' errors in proportion.", "The states at the Fermi level are averaged over about 0.1 eV.", "A label such as Cu1 counts that element's sites, in the structure's order.", "The formation energy is relative to double hcp La, fcc Cu and α-Ga."], "values": {"formation_energy_eV_per_atom": -0.396, "energy_above_hull_meV_per_atom": 14, "cohesive_energy_eV_per_atom": 3.94, "band_gap_eV": 0.0, "states_at_fermi_level_per_eV_per_atom": 0.39, "unenhanced_sommerfeld_coefficient_mJ_per_K2_per_mol_of_atoms": 0.93, "density_g_per_cm3": 7.81, "volume_Å3_per_atom": 16.62, "magnetic_order": "none", "dimensions_of_bonding": 3, "is_polar": false, "nearest_neighbours_Å": {"Cu–Cu": 2.53, "Cu–Ga": 2.6, "La–Cu": 3.03}, "neighbours": {"La": "10 Cu (4 at 3.03, 2 at 3.04 and 4 at 3.39 Å) and 8 Ga at 3.34 Å", "Cu1": "4 Cu at 2.53 Å, 4 Ga at 2.61 Å and 4 La at 3.39 Å [icosahedron]", "Cu2": "5 Cu (2 at 2.53, 1 at 2.87 and 2 at 3.11 Å), 4 Ga at 2.60 Å and 3 La (2 at 3.03 and 1 at 3.04 Å)", "Ga": "6 Cu (4 at 2.60 and 2 at 2.61 Å), 2 Ga at 2.67 Å and 4 La at 3.34 Å [icosahedron]"}, "lowest_mixture_of_other_formulas": [{"formula": "LaGa2", "space_group": "P6/mmm", "share_of_atoms": 0.5, "formation_energy_eV_per_atom": -0.819, "structure_is_from": "the Materials Project"}, {"formula": "Cu", "share_of_atoms": 0.5}], "energy_above_that_mixture_meV_per_atom": 14}, "structure": {"cell": {"a": 5.331, "b": 8.961, "c": 4.175}, "sites": [["La", "2a", 0, 0, 0], ["Cu", "2c", 0.5, 0, 0.5], ["Cu", "4i", 0, 0.3396, 0], ["Ga", "4f", 0.25, 0.25, 0.5]], "relaxed_in": "r²SCAN", "before_relaxation": {"source": "a guess, made by putting other elements into another crystal's structure, and relaxing or resizing it with learned potentials", "space_group": "Cmmm", "cell": {"a": 5.335, "b": 8.987, "c": 4.119}, "sites": [["La", "2a", 0, 0, 0], ["Cu", "2c", 0.5, 0, 0.5], ["Cu", "4i", 0, 0.3391, 0], ["Ga", "4f", 0.25, 0.25, 0.5]]}}, "notes_on_the_results": {"notes": ["Learned potentials relaxed some other structures of this formula and put them higher, and DFT didn't calculate them. The nearest is in space group P6/mmm, and is estimated to lie about 80 meV per atom higher.", "The relaxed crystal is itself among the listed phases, one built by analogy with a form of CeCu₃Ga₂.", "No lower state came from starting with parallel spins."]}, "run_times": {"relaxation_and_ground_state": ["The learned potential PET-MAD, first guess at the structure, which DFT may not use (6 atoms): 10 s on 4 vCPUs (Intel Xeon).", "r²SCAN single point, 5 runs (6 atoms): from 8 s (90 k-points, spin-polarised) to 16 s (864 k-points) on 4 vCPUs (AMD EPYC), summing to 58 s.", "r²SCAN relaxation (6 atoms, 360 k-points, 5 steps): 15 s on 4 vCPUs (AMD EPYC).", "r²SCAN relaxation (6 atoms, 864 k-points, 5 steps): 11 s on 16 vCPUs (AMD EPYC).", "r²SCAN single point with band energies (6 atoms, 504 k-points, bands at 347 k-points): 6 s on 16 vCPUs (AMD EPYC).", "Together these used 10 vCPU-minutes."]}}